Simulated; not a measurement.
{"formula": "LiAuCl4", "space_group": "C2/c", "property": "band gap under pressure", "method": {"name": "r²SCAN, from cells of slightly less and more volume with the shape and atoms relaxed, at 0 K", "program": "dft", "known_error": "In our tests of r²SCAN on nine mostly stiff crystals without moments, the gap's dE/d ln V was on average 1.0 eV from the measured one and its dE/dP 7 meV per GPa, though a soft crystal's error per GPa can be many times that."}, "notes": ["The slopes leave out spin–orbit coupling, which can change them.", "The remaining notes are on the crystal's structure and ground state.", "In our tests on compounds of Rh, Ir, Pd, Pt or Au with oxygen or a halogen, the gap in r²SCAN was typically 30 to 50% narrower than HSE06's, which may itself be too wide."], "caution": "Some of these results are doubtful; see the notes after them.", "structure": {"cell": {"a": 9.883, "b": 8.013, "c": 7.656, "beta": 94.14}, "sites": [["Li", "4e", 0, 0.5072, 0.25], ["Au", "4c", 0.25, 0.25, 0], ["Cl", "8f", 0.0181, 0.2774, 0.0066], ["Cl", "8f", 0.2489, 0.4614, 0.7958]], "relaxed_in": "r²SCAN", "starting_structure": "a guess, made by putting other elements into another crystal's structure, and relaxing or resizing it with learned potentials"}, "values": {"gap_slope_with_pressure_meV_per_GPa": -15.8, "gap_slope_with_log_volume_eV": 0.15, "least_direct_gap_slope_with_log_volume_eV": -0.1, "hydrostatic_bulk_modulus_GPa": 9.4}, "ground_state": {"method": "r²SCAN", "program": "dft", "energy_above_hull_meV_per_atom": 0, "band_gap_eV": 2.07, "band_gap_with_spin_orbit_eV": 2.05, "magnetic_order": "none"}, "notes_on_the_results": {"notes": ["With 2% less and more volume (steps of 0.02 in ln V), and the shape and atoms relaxed, the pressure changes by +0.20 and −0.17 GPa, which is a bulk modulus of 9.4 GPa. Each 1% of volume changes a by 0.38%, b by 0.40% and c by 0.25%, and the angles too.", "The r²SCAN gap changes by −2 meV when squeezed and by +4 meV when stretched, so dE/d ln V is 0.15 eV and dE/dP is −15.8 meV per GPa.", "The least direct gap changes by +3 meV when squeezed and by −1 meV when stretched, so its dE/d ln V is −0.10 eV and its dE/dP is 11.1 meV per GPa. The two sides differ, so that slope is rough.", "A slope of under 1 eV in the volume is within the method's error, so even its sign is unsure.", "The remaining notes are on the crystal's structure and ground state.", "Only estimates put some other structures of this formula higher, so one may still be lower. They rest partly on a stored DFT result in the DFT code's r²SCAN+rVV10, shifted by a fit to the scale of the DFT code's r²SCAN, and partly on structures that a learned potential relaxed, and DFT didn't."]}, "run_times": {"this_property": ["r²SCAN relaxation in a fixed cell, 9 runs (12 atoms, 147 k-points): from 8 s (3 steps) to 20 s (4 steps) on 16 vCPUs, summing to 2.1 min.", "r²SCAN single point with band energies, 3 runs (12 atoms, 32 k-points, bands at 46 k-points): 17 to 21 s each on 4 vCPUs (Intel Xeon), summing to 56 s.", "Together these used 38 vCPU-minutes."]}}